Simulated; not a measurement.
{"formula": "Ag3Au2In", "space_group": "C2/c", "property": "plasma frequency and Fermi velocity", "method": {"name": "r²SCAN", "program": "The DFT code and BoltzTraP2 26.3.1", "known_error": "In our tests on 28 metals, its plasma frequencies missed the measured ones by 13% in the median and were mostly too high, most of all in the magnets Fe and FeSn, at 1.7 and 2.6 times the measured."}, "notes": ["BoltzTraP2 interpolated the bands from 5630 irreducible k-points. The sums over the Fermi surface are at 300 K, without spin–orbit coupling. The plasma frequency is Drude's, unscreened. All electrons are taken to have one mean free path λ, which isn't calculated. Correlations that make electrons heavier are left out."], "values": {"plasma_frequency_eV": 6.52, "rms_fermi_velocity_1e5_m_per_s": 10.1, "resistivity_times_mean_free_path_1e-16_ohm_m2": 12.3, "lowest_plasma_frequency_eV": 6.29, "highest_plasma_frequency_eV": 6.72, "resistivity_times_mean_free_path_along_best_axis_1e-16_ohm_m2": 11.4, "resistivity_times_mean_free_path_along_worst_axis_1e-16_ohm_m2": 13.4}, "structure": {"cell": {"a": 7.337, "b": 8.145, "c": 7.431, "beta": 100.28}, "sites": [["Ag", "4e", 0, 0.0931, 0.25], ["Ag", "8f", 0.2368, 0.084, 0.9947], ["Au", "8f", 0.1277, 0.2472, 0.6278], ["In", "4e", 0, 0.4286, 0.25]], "relaxed_in": "r²SCAN", "starting_structure": "a calculated one from the Alexandria database"}, "ground_state": {"method": "r²SCAN", "program": "dft", "energy_above_hull_meV_per_atom": 95, "magnetic_order": "none"}, "notes_on_the_results": {"notes": ["The plasma frequency is 6.72 eV at 6° from [10−1], 6.54 along b and 6.29 at 5° from [101], with a root mean square of 6.52. On their own k-mesh, these sums have 0.29 states per eV and atom at the Fermi level.", "The resistivity times λ is 11.4 × 10⁻¹⁶ Ω m² at 6° from [10−1], 12.2 along b and 13.4 at 5° from [101], with a harmonic mean of 12.3."]}, "run_times": {"this_property": ["r²SCAN single point with band energies, 19 runs (12 atoms, 245 k-points): from 20 s (bands at 277 k-points) to 59 s (bands at 320 k-points) on 16 vCPUs, summing to 11 min.", "BoltzTraP2, band interpolation and Boltzmann transport, 4 runs (12 atoms, 6 bands): from 13 s (102 irreducible k-points) to 27 s (2,062 irreducible k-points) on 4 vCPUs (Intel Xeon), summing to 69 s.", "BoltzTraP2, band interpolation and Boltzmann transport (12 atoms, 6 bands, 5,630 irreducible k-points): 65 s on 32 vCPUs (AMD EPYC).", "Together these used 3.6 vCPU-hours."]}}